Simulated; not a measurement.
{"formula": "La3Y2Pd2", "space_group": "C2/m", "property": "relaxed structure and formation energy", "method": {"name": "r²SCAN", "program": "dft", "known_error": "On alloys and other crystals with few anions or none in our tests, it missed measured formation enthalpies by 0.05 eV per atom and volumes by 1.5% on average. Its competing phases and elements may have used any of our builds. Put on one zero, their energies agreed within 0.13 meV per atom in nine of ten, but about one magnetic run in fifty ended in another state."}, "notes": ["A learned potential took the relaxation's first steps, and DFT finished it. No distortion of lower symmetry was looked for, except any that an order of spins or orbitals brings, so the crystal may be unstable against one.", "The hull is built from a list of measured and predicted phases of these elements, in the same method. Most of those were relaxed by a learned potential and then loosely by DFT, which in a few left the potential's cell as it was.", "In our tests the cohesive energies of 22 transition metals missed by 0.4 eV per atom on average, and a compound carries its elements' errors in proportion.", "The states at the Fermi level are averaged over about 0.1 eV.", "A label such as La1 counts that element's sites, in the structure's order.", "The formation energy is relative to double hcp La, hcp Y (ferromagnetic in r²SCAN, unlike the real metal; the moments lower that metal by about 40 meV per Y atom) and fcc Pd (ferromagnetic in r²SCAN, unlike the real metal; the moments lower that metal by about 10 meV per Pd atom).", "Our list of phases has no other structure of this formula, so none was compared."], "caution": "Some of these results are doubtful; see the notes after them.", "structure": {"cell": {"a": 12.487, "b": 3.959, "c": 8.924, "beta": 108.97}, "sites": [["La", "2a", 0, 0, 0], ["La", "4i", 0.1177, 0, 0.4341], ["Y", "4i", 0.3309, 0, 0.19], ["Pd", "4i", 0.335, 0, 0.8168]], "relaxed_in": "r²SCAN", "before_relaxation": {"source": "a calculated one from the Alexandria database", "space_group": "C2/m", "cell": {"a": 12.359, "b": 3.961, "c": 9.057, "beta": 111.67}, "sites": [["La", "2a", 0, 0, 0], ["La", "4i", 0.118, 0, 0.4397], ["Y", "4i", 0.3368, 0, 0.1912], ["Pd", "4i", 0.3344, 0, 0.7999]]}}, "values": {"formation_energy_eV_per_atom": -0.477, "energy_above_hull_meV_per_atom": 49, "cohesive_energy_eV_per_atom": 4.51, "band_gap_eV": 0.0, "states_at_fermi_level_per_eV_per_atom": 1.0, "unenhanced_sommerfeld_coefficient_mJ_per_K2_per_mol_of_atoms": 2.35, "density_g_per_cm3": 6.43, "volume_Å3_per_atom": 29.8, "magnetic_order": "ferromagnetic", "kind_of_order_is_decided_in_this_method": true, "net_moment_μB_per_formula_unit": 0.47, "dimensions_of_bonding": 3, "is_polar": false, "nearest_neighbours_Å": {"Y–Pd": 2.85, "La–Pd": 2.94}, "neighbours": {"La1": "4 Pd at 2.94 Å, 2 La at 3.67 Å and 4 Y at 3.68 Å", "La2": "3 Pd (2 at 3.18 and 1 at 3.61 Å), 6 La at 3.50 to 3.96 Å and 5 Y (2 at 3.77, 1 at 3.95 and 2 at 4.05 Å)", "Y": "3 Pd (2 at 2.85 and 1 at 3.35 Å, the nearest two 88° apart), 8 La at 3.68 to 4.05 Å and 4 Y (2 at 3.88 and 2 at 3.96 Å)", "Pd": "3 Y (2 at 2.85 and 1 at 3.35 Å) and 5 La (2 at 2.94, 2 at 3.18 and 1 at 3.61 Å)"}, "shortest_distances_of_other_pairs_Å": {"Pd–Pd": 3.96}, "lowest_mixture_of_other_formulas": [{"formula": "YPd", "space_group": "Cmcm", "share_of_atoms": 0.571, "formation_energy_eV_per_atom": -0.921, "structure_is_from": "the Materials Project"}, {"formula": "La", "share_of_atoms": 0.429}], "energy_above_that_mixture_meV_per_atom": 49}, "notes_on_the_results": {"notes": ["DFT often gives a metal weak moments that the real one lacks, so this one's may not be real."]}, "run_times": {"relaxation_and_ground_state": ["The learned potential PET-MAD, first guess at the structure, which DFT may not use (7 atoms): 11 s on 4 vCPUs (AMD EPYC).", "r²SCAN single point, 12 runs (7 atoms): from 16 s (180 k-points, light settings) to 2.2 min (180 k-points, spin-polarised, light settings) on 4 vCPUs (Intel Xeon), summing to 13 min.", "r²SCAN single point, 2 runs (7 atoms, 480 k-points): 15 s and 29 s (spin-polarised) on 16 vCPUs.", "r²SCAN relaxation, 2 runs (7 atoms): 16 s (200 k-points, 6 steps) and 36 s (225 k-points, spin-polarised, 7 steps) on 16 vCPUs.", "r²SCAN single point with band energies (7 atoms, 480 k-points, bands at 314 k-points, spin-polarised): 72 s on 16 vCPUs (Intel Xeon).", "Together these used 98 vCPU-minutes."]}}